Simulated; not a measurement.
{"formula": "Y2PtCu3Al4", "space_group": "P-4m2", "property": "relaxed structure and formation energy", "method": {"name": "r²SCAN", "program": "dft", "known_error": "On alloys and other crystals with few anions or none in our tests, it missed measured formation enthalpies by 0.05 eV per atom and volumes by 1.5% on average. Its competing phases and elements may have used any of our builds. Put on one zero, their energies agreed within 0.13 meV per atom in nine of ten, but about one magnetic run in fifty ended in another state."}, "notes": ["A learned potential took the relaxation's first steps, and DFT finished it. No distortion of lower symmetry was looked for, except any that an order of spins or orbitals brings, so the crystal may be unstable against one.", "The values with spin–orbit coupling rest on a further run, with no atom moved. All the others leave it out.", "The hull is built from a list of measured and predicted phases of these elements, in the same method. Most of those were relaxed by a learned potential and then loosely by DFT, which in a few left the potential's cell as it was.", "In our tests the cohesive energies of 22 transition metals missed by 0.4 eV per atom on average, and a compound carries its elements' errors in proportion.", "The states at the Fermi level are averaged over about 0.1 eV.", "A label such as Cu1 counts that element's sites, in the structure's order.", "The formation energy is relative to hcp Y (ferromagnetic in r²SCAN, unlike the real metal; the moments lower that metal by about 40 meV per Y atom), fcc Pt, fcc Cu and fcc Al.", "Our list of phases has no other structure of this formula, so none was compared."], "values": {"formation_energy_eV_per_atom": -0.633, "energy_above_hull_meV_per_atom": 66, "cohesive_energy_eV_per_atom": 4.63, "band_gap_eV": 0.0, "states_at_fermi_level_per_eV_per_atom": 0.44, "unenhanced_sommerfeld_coefficient_mJ_per_K2_per_mol_of_atoms": 1.04, "density_g_per_cm3": 6.43, "volume_Å3_per_atom": 17.35, "magnetic_order": "none", "formation_energy_with_spin_orbit_eV_per_atom": -0.63, "band_gap_with_spin_orbit_eV": 0.0, "states_at_fermi_level_with_spin_orbit_per_eV_per_atom": 0.43, "dimensions_of_bonding": 3, "is_polar": false, "nearest_neighbours_Å": {"Cu–Al": 2.39, "Pt–Al": 2.46, "Y–Cu": 3.15}, "neighbours": {"Y": "6 Cu (4 at 3.15 and 2 at 3.29 Å), 8 Al (4 at 3.16 and 4 at 3.27 Å) and 2 Pt at 3.29 Å", "Pt": "4 Al at 2.46 Å, 4 Cu at 2.92 Å and 4 Y at 3.29 Å [distorted cuboctahedron]", "Cu1": "4 Al at 2.46 Å, 4 Pt at 2.92 Å and 4 Y at 3.29 Å [distorted cuboctahedron]", "Cu2": "5 Al (1 at 2.39 and 4 at 2.47 Å) and 4 Y at 3.15 Å", "Al1 and Al2": "4 Cu at 2.47 Å, 4 Al at 2.92 Å and 4 Y at 3.27 Å [distorted cuboctahedron]", "Al3": "3 Cu (1 at 2.39 and 2 at 2.46 Å), 2 Pt at 2.46 Å and 4 Y at 3.16 Å"}, "shortest_distances_of_other_pairs_Å": {"Cu–Cu": 3.98}, "lowest_mixture_of_other_formulas": [{"formula": "YCu3Al2", "space_group": "Cmmm", "share_of_atoms": 0.6, "formation_energy_eV_per_atom": -0.445, "structure_is_by_analogy": true}, {"formula": "YPtAl2", "space_group": "Cmcm", "share_of_atoms": 0.4, "formation_energy_eV_per_atom": -1.08, "structure_is_by_analogy": true}], "energy_above_that_mixture_meV_per_atom": 66}, "structure": {"cell": {"a": 4.129, "c": 10.178}, "sites": [["Y", "2g", 0, 0.5, 0.2512], ["Pt", "1a", 0, 0, 0], ["Cu", "1b", 0.5, 0.5, 0], ["Cu", "2g", 0, 0.5, 0.6328], ["Al", "1c", 0.5, 0.5, 0.5], ["Al", "1d", 0, 0, 0.5], ["Al", "2g", 0, 0.5, 0.8679]], "relaxed_in": "r²SCAN", "before_relaxation": {"source": "a calculated one from the Alexandria database", "space_group": "P-4m2", "cell": {"a": 4.142, "c": 10.3}, "sites": [["Y", "2g", 0, 0.5, 0.2513], ["Pt", "1a", 0, 0, 0], ["Cu", "1b", 0.5, 0.5, 0], ["Cu", "2g", 0, 0.5, 0.634], ["Al", "1c", 0.5, 0.5, 0.5], ["Al", "1d", 0, 0, 0.5], ["Al", "2g", 0, 0.5, 0.8671]]}}, "notes_on_the_results": {"notes": ["No lower state came from starting with parallel or opposed spins."]}, "run_times": {"relaxation_and_ground_state": ["The learned potential PET-MAD, first guess at the structure, which DFT may not use (10 atoms): 9 s on 4 vCPUs (AMD EPYC).", "r²SCAN single point, 10 runs: from 13 s (10 atoms, 216 k-points, light settings) to 60 s (20 atoms, 98 k-points, spin-polarised, light settings) on 4 vCPUs (Intel Xeon), summing to 5.1 min.", "r²SCAN single point, 2 runs (20 atoms, 108 k-points, spin-polarised, light settings): 17 to 25 s each on 16 vCPUs (Intel Xeon).", "r²SCAN relaxation, 2 runs (10 atoms): 9 s (256 k-points, 6 steps) and 20 s (486 k-points, 5 steps) on 16 vCPUs.", "r²SCAN single point with band energies (10 atoms, 256 k-points, bands at 126 k-points): 10 s on 16 vCPUs (Intel Xeon).", "r²SCAN single point with density of states (10 atoms, 147 k-points, 1,176-point k-mesh for the density of states): 24 s on 4 vCPUs (Intel Xeon).", "r²SCAN+SOC single point with density of states (10 atoms, 147 k-points, 1,176-point k-mesh for the density of states): 36 s on 16 vCPUs (Intel Xeon).", "Together these used 54 vCPU-minutes."]}}